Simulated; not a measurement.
{"formula": "Cd2Cr3O8", "space_group": "P-1", "property": "orbital make-up of the electronic states", "method": {"name": "r²SCAN+U (U = 1 eV on Cr), with Löwdin's projections of the states", "program": "our DFT code", "known_error": "In our tests on eleven compounds of Cr to Ni, VASP's U, which acts on other orbitals than our DFT code's, gave the d states 1 to 9 points more of the valence edge, in one made the lowest empty state another band's, and moved the d states' centre up by up to 0.4 eV and the anion's p down by up to 0.6 in the five where those were compared, while another choice of orbitals often changes a share by 10 to 60% of itself."}, "notes": ["Our DFT code projects the states on free atoms' orbitals, made orthogonal by Löwdin's method, and our own script averages over energy, so counts and shares are approximate.", "A shell's centre is the mean energy of the middle 80% of its filled states, over all its element's atoms, and its marks are the means around their 10% and 90% points. Its count includes its share of the bonds, so a formally empty shell has one too.", "What a shell has below the lowest energy that is counted, as in the 2s bands of N, O and F, is left out, so its count can be short.", "In our tests against measurement (in arXiv:1505.05245 and arXiv:2007.11150), r²SCAN put the d states of Zn and Cd 1.6 to 3.2 eV too high.", "Energies are from the valence-band top, and states are counted down to −12 eV, or −17 for Cd 4d. A shell may have gaps between its marks, so its centre is a mean and needn't be a level. Weight in a distant band can pull a mark far out, and the centre too.", "The U lowers the filled states of the shell that it acts on and raises the empty ones, so these figures depend on its size.", "The shares of the highest filled and the lowest empty state are means over any states that are degenerate with them. Those within 0.3 eV can differ, since a flatter band nearby can outweigh that state.", "The rest of the states lies in shells that aren't named, such as most elements' outer s, or in no orbital, as between the atoms. Most metals' empty p shells aren't projected on, so their neighbours' counts and shares take in part of that weight.", "The remaining notes are on the crystal's structure and ground state.", "r²SCAN+U can choose the wrong magnetic order, or give one to a crystal that really has none.", "With a U, an order of the d orbitals can distort a crystal far more than it really does."], "caution": "The crystal's structure or ground state is in some doubt; see the notes after the results.", "values": {"filled_shells": {"Cd 4d": {"electrons_per_atom": 9.9, "centre_eV": -7.19, "lower_mark_eV": -7.6, "upper_mark_eV": -5.2}, "Cr 3d": {"electrons_per_atom": 3.9, "centre_eV": -3.2, "lower_mark_eV": -5.7, "upper_mark_eV": -0.5}, "O 2p": {"electrons_per_atom": 5.0, "centre_eV": -3.37, "lower_mark_eV": -5.9, "upper_mark_eV": -1.2}}, "shares_within_0.3_eV_of_the_valence_band_top_percent": {"O 2p": 50, "Cr 3d": 45, "Cd 4d": 1, "the rest": 4}, "shares_within_0.3_eV_of_the_conduction_band_bottom_percent": {"Cr 3d": 58, "O 2p": 33, "the rest": 8}, "shares_of_the_highest_filled_state_percent": {"O 2p": 56, "Cr 3d": 40, "Cd 4d": 2, "the rest": 2}, "shares_of_the_lowest_empty_state_percent": {"Cr 3d": 61, "O 2p": 31, "the rest": 7}, "other_spins_edge_below_the_valence_band_top_eV": 1.0, "other_spins_edge_above_the_conduction_band_bottom_eV": 1.76, "top_and_bottom_have_opposite_spins": false}, "structure": {"cell": {"a": 4.989, "b": 5.892, "c": 6.169, "alpha": 116.93, "beta": 109.55, "gamma": 90.57}, "sites": [["Cd", "2i", 0.1749, 0.716, 0.4377], ["Cr", "1a", 0, 0, 0], ["Cr", "2i", 0.4905, 0.7412, 0.0062], ["O", "2i", 0.0993, 0.1306, 0.8086], ["O", "2i", 0.1043, 0.68, 0.7903], ["O", "2i", 0.4178, 0.0949, 0.2002], ["O", "2i", 0.4627, 0.6078, 0.2069]], "relaxed_in": "r²SCAN+U (U = 1 eV on Cr)", "starting_structure": "a calculated one from the Open Quantum Materials Database"}, "ground_state": {"method": "r²SCAN+U", "program": "our DFT code", "energy_above_hull_meV_per_atom": 57, "magnetic_order": "ferromagnetic"}, "notes_on_the_results": {"notes": ["The remaining notes are on the crystal's structure and ground state.", "The crystal's relaxation began in space group C2/m with 13 atoms in the primitive cell, and didn't keep that symmetry.", "The electrons with a U may settle in several states, and this is the lowest that a search found in this cell.", "In our tests on oxides of tetravalent or pentavalent Cr, so narrow a gap in r²SCAN with a U was typically a quarter of HSE06's. So it may be several times too narrow, though the only one that we could set against measurement was too wide."]}, "run_times": {"this_property": ["Our DFT code, r²SCAN+U single point with density of states (13 atoms, 252 k-points, 1,452-point k-mesh for the density of states, spin-polarised): 1.9 min on 16 vCPUs (Intel Xeon)."]}}